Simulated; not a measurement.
{"formula": "CaAl2O(BO3)2", "space_group": "R-3c", "property": "spin–orbit splittings at the band edges", "method": {"name": "r²SCAN with spin–orbit coupling", "program": "dft", "known_error": "In our tests on 11 semiconductors with no atom heavier than tellurium, r²SCAN's split-off energies were typically 5% under the measured ones (in Carrier and Wei, arXiv:cond-mat/0403409), while its gaps are usually too narrow, and its spin splittings have had only one test against measurement (Sakano et al., arXiv:1205.3005)."}, "notes": ["The bands, and so the gap, were made self-consistent with spin–orbit coupling, with no atom moved.", "The crystal has an inversion, which with time reversal keeps every level twofold, so no band's spins are split.", "The remaining notes are on the crystal's structure and ground state.", "The gap in r²SCAN is typically 20 to 30% too narrow, by our tests."], "structure": {"cell": {"a": 4.821, "c": 46.664}, "sites": [["Ca", "6b", 0, 0, 0], ["Al", "12c", 0, 0, 0.2141], ["B", "12c", 0, 0, 0.1343], ["O", "6a", 0, 0, 0.25], ["O", "36f", 0.0316, 0.4033, 0.0314]], "relaxed_in": "r²SCAN", "starting_structure": "a calculated one from the Materials Project"}, "values": {"r²SCAN_gap_without_the_coupling_eV": 5.46, "r²SCAN_gap_with_the_coupling_eV": 5.46, "valence_top_at": "Γ", "conduction_bottom_at": "Γ", "valence_spin_splitting_meV": 0, "valence_spin_splitting_coefficient_α_eV_Å": 0, "conduction_spin_splitting_meV": 0, "conduction_spin_splitting_coefficient_α_eV_Å": 0}, "ground_state": {"method": "r²SCAN", "program": "dft", "energy_above_hull_meV_per_atom": 20, "magnetic_order": "none"}, "notes_on_the_results": {"notes": ["Without the coupling, neither edge is a threefold level that lies clear of the other bands, so no split-off energy is given."]}, "run_times": {"this_property": ["r²SCAN+SOC single point with band energies (24 atoms, 49 k-points, with a search for the band edges): 82 s on 16 vCPUs (AMD EPYC)."]}}